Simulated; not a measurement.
{"formula": "MnRuRhGa", "space_group": "F-43m", "property": "Bader charges", "method": {"name": "r²SCAN, with Bader's analysis of the density", "program": "our DFT code", "known_error": "In our tests on over 100 crystals, our DFT code's and VASP's mean charges of an element differed by 0.01 e in the median, and by about 0.3 e at most, in perchlorates, where our DFT code's match a calculation with all the electrons."}, "notes": ["A Bader charge is not an oxidation state: in a salt it's usually smaller, and in an alloy it also counts how the atoms share the space.", "Our own script averages the atoms' charges, and gives any maximum of the density on a bond between two like atoms of a non-metal or metalloid to those atoms.", "Electrons between the atoms, as in an electride, count as an atom's unless the density has a maximum there.", "The remaining notes are on the crystal's structure and ground state.", "r²SCAN can give a metal moments that are too large, or that the real one lacks, and can choose the wrong order."], "caution": "The crystal's structure or ground state is in some doubt; see the notes after the results.", "values": {"mean_charges_e": {"Mn": 0.82, "Ru": -0.57, "Rh": -0.74, "Ga": 0.48}, "mean_basin_volumes_Å3": {"Mn": 9.8, "Ru": 16.4, "Rh": 16.4, "Ga": 11.1}}, "structure": {"cell": {"a": 5.995}, "sites": [["Mn", "4a", 0, 0, 0], ["Ru", "4c", 0.25, 0.25, 0.25], ["Rh", "4d", 0.75, 0.75, 0.75], ["Ga", "4b", 0.5, 0.5, 0.5]], "relaxed_in": "r²SCAN", "starting_structure": "a calculated one from the Alexandria database"}, "ground_state": {"method": "r²SCAN", "program": "our DFT code", "energy_above_hull_meV_per_atom": 11, "magnetic_order": "antiferromagnetic"}, "notes_on_the_results": {"notes": ["The remaining notes are on the crystal's structure and ground state.", "In its magnetic order, a distortion shifts atoms by up to 0.01 Å, which is averaged out in the structure that is given."]}, "run_times": {"this_property": ["Our DFT code, r²SCAN single point with Bader charges (8 atoms, 864 k-points, spin-polarised): 86 s on 4 vCPUs (AMD EPYC)."]}}